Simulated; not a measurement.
{"formula": "CuScO2", "space_group": "R-3m", "property": "barrier to an ion's migration", "of": {"ion": "Cu", "charge": 1, "mechanism": "vacancy", "path": "the easiest"}, "method": {"name": "HSE06 in a supercell, on paths from nudged elastic bands in the learned potential PET-MAD", "program": "The DFT code, with UPET 0.3.1 and ASE 3.30 for the paths", "known_error": "In our tests on 21 barriers of charged defects in insulators, nearly all of them vacancies, HSE06 missed the measured one by 0.16 eV on average and was too low in 17, where r²SCAN missed by 0.13 eV."}, "notes": ["The barrier is the least energy, above the lowest form of one isolated vacancy, at which the hops that were found join into an endless path. The energy to make the vacancy, its binding to other defects, and zero-point motion are left out.", "The supercell has 64 atoms and repeats every 9.3 Å, with the crystal's lattice held. The vacancy is made by removing Cu⁺, against a uniform background charge, so no polaron goes with it. The lattice is r²SCAN's, and HSE06's own could give another barrier. The potential has no notion of charge, so its own energies may be those of another charge.", "The potential's own figures and the size corrections come from structures that the learned potential PET-MAD relaxed and DFT didn't. The potential was trained on r²SCAN, and has no notion of charge.", "Each energy has its own size correction, for the strain between the defect and its periodic copies, which the potential finds in a cell of 256 atoms.", "HSE06 samples the supercell's whole zone with one special k-point.", "The search follows a limited number of forms and hops, and can miss a lower path.", "Fixed settings of the search for hops, unless a run says otherwise: BFGS relaxes the defect's forms to 0.015 eV/Å or for 150 steps, whichever comes first. Each hop is first relaxed halfway along, in up to 5 of the roomiest ways past the atoms in between. Only hops that may bear on a barrier, and a few more, get a band, by one of those ways. Another way gets one only if its middle lies below that band's top, so a lower way can be missed. A band starts with 5 to 9 images between its ends, and has springs of 1 eV/Å² and the improved tangent. FIRE moves it to 0.3 eV/Å or for 25 steps, and then, with its top image climbing and looser limits for the others, to 0.04 eV/Å or for 80 steps. A band that passes a resting place is split there. A top image that hasn't settled is then moved on its own, by BFGS. A hop is given up if its ends relax to other places, if over 0.12 eV/Å is left on its top image, or if an atom jumps over 2.2 Å between images. In a larger cell BFGS relaxes each form and saddle to 0.01 eV/Å or for 110 steps, with a saddle kept from moving along its band. Any band still running 120 minutes into the search is stopped, and so is any relaxation at 180 minutes.", "Fixed settings of DFT's correction of a hop: it takes up to 10 quasi-Newton steps, which start from the potential's force constants and move no atom over 0.2 Å. They end once the next is predicted to change the energy by under 0.02 eV, or 0.06 after the last that is allowed, and that change is added. A saddle whose first forces reach 0.15 eV/Å (rms) is also tested by a step off it, if any step is left. HSE06 takes its own such steps after the semilocal functional's, from that one's geometry and force constants wherever it has settled the cell.", "The remaining notes are on the crystal's structure and ground state.", "r²SCAN binds monovalent Cu in oxides too weakly against divalent Cu and the metal, by about 0.1 eV for each Cu atom in our test against measurement. So it makes Cu₂O unstable against CuO and Cu, though the real one is stable.", "r²SCAN puts Cu's and Ag's filled d levels too high, so such a compound's gap is typically 0.8 to 1.5 eV too narrow, and can close."], "structure": {"cell": {"a": 3.216, "c": 17.031}, "sites": [["Cu", "3a", 0, 0, 0], ["Sc", "3b", 0, 0, 0.5], ["O", "6c", 0, 0, 0.107]], "relaxed_in": "r²SCAN", "starting_structure": "a measured one from the Crystallography Open Database"}, "values": {"barrier_eV": 1.13, "path_crosses_the_crystal": "in the ab plane", "hops_calculated_in_DFT": [{"between": "two Cu sites", "length_Å": 3.22, "direction": "along a", "saddle_above_the_lowest_form_eV": 1.13}], "neighbours_of_the_moving_ion": {"at_the_limiting_saddle": "4 O at 2.37 Å and 2 Sc at 2.99 Å", "nearest_other_atom_there": "Cu at 2.78 Å", "nearest_O_there_had_they_not_moved": "2.43 Å", "nearest_O_when_it_is_on_its_lattice_site": "2 at 1.82 Å"}, "size_correction_in_the_barrier_eV": 0.03, "by_the_learned_potential_alone": {"barrier_eV": 1.17, "energies_along_the_limiting_hop_without_size_correction_eV": [0.0, 0.16, 0.53, 0.95, 1.15, 0.96, 0.54, 0.16, 0.0], "limiting_hop_bows_by_Å": 0.0}}, "ground_state": {"method": "r²SCAN", "program": "dft", "energy_above_hull_meV_per_atom": 12, "magnetic_order": "none"}, "notes_on_the_results": {"notes": ["For comparison, r²SCAN by the DFT code puts the limiting saddle 1.16 eV above the same form of the vacancy, with the same correction for the cell's size, where HSE06 has 1.13. r²SCAN's forces were already small for the vacancy, which it left as the potential had relaxed it.", "On the vacancy as the potential had relaxed it, HSE06 found forces of 0.21 eV/Å (rms), and took 1 step, which moved atoms by up to 0.04 Å. On the saddle as r²SCAN had relaxed it, HSE06 found forces of 0.15 eV/Å (rms), and took 1 step, which moved atoms by up to 0.10 Å.", "Of 2 candidate hops, the potential has a finished band for 1. Those with no finished band include one of 5.97 Å along ⟨−1 1 1⟩, whose roughly relaxed middle lies at 3.39 eV.", "In the supercell the potential has 1.15 eV for the saddle that limits its own easiest path, and on the same structures, with no atom moved, a second potential, PET-OMat, has 0.93 eV."]}, "run_times": {"this_property": ["HSE06 single point, 6 runs: from 6 s (4 atoms, 108 k-points) to 78 s (63 atoms, 1 k-point, charged cell) on 16 vCPUs (AMD EPYC), summing to 4.2 min.", "r²SCAN single point, 4 runs: from 4 s (4 atoms, 108 k-points) to 25 s (63 atoms, 1 k-point, charged cell) on 4 vCPUs (AMD EPYC), summing to 62 s.", "The learned potential PET-MAD, relaxations and nudged elastic bands for a vacancy's hops, then single points of the smaller cell in PET-OMat (63 atoms, at least 1 path, minima and saddles relaxed again with 255 atoms): 6.9 min on 16 vCPUs (AMD EPYC).", "The learned potential PET-MAD, finite-difference Hessian to precondition DFT's steps, 2 runs (63 atoms): 39 to 48 s each on 4 vCPUs.", "Together these used 3.1 vCPU-hours."]}}